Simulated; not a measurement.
{"formula": "NiO", "space_group": "Fm-3m", "property": "the optical frequencies, with the atoms that move in each", "method": {"name": "lattice dynamics at Γ, starting from the crystal as relaxed in optB86b-vdW", "program": "VASP 6.6.1", "run_in": "optB86b-vdW", "as_run": ["VASP calculated the vibrations at Γ from displacements in optB86b-vdW, for the relaxed crystal, in its magnetic order and averaged over that order's domains."], "in_general": "The harmonic frequencies at the zone centre of the primitive cell are calculated in the ground state's own method and magnetic order, for a metal or an insulator. They leave out the longitudinal shift, anharmonicity and the rest of the zone, so they can't show that a crystal is stable. Against 15 or more crystals' measurements, r²SCAN's and HSE06's highest frequency was typically 2 or 3% off, more if soft. Our DFT code gives the force constants, or VASP the forces on displaced atoms, from which our own scripts take them. The scripts impose the crystal's symmetry and the acoustic sum rule, and find the modes."}, "notes": ["VASP calculated the vibrations at Γ from displacements in optB86b-vdW, for the relaxed crystal, in its magnetic order and averaged over that order's domains."], "values": {"lowest_optical_vibration_at_Γ_in_cm⁻¹": 358, "highest_vibration_at_Γ_without_the_longitudinal_shift_in_cm⁻¹": 358}, "structure": {"cell": {"a": 4.158}, "sites": [["Ni", "4a", 0, 0, 0], ["O", "4b", 0.5, 0.5, 0.5]], "relaxed_in": "optB86b-vdW", "starting_structure": "a measured one from the Crystallography Open Database"}, "notes_on_the_results": {"notes": ["Optical vibrations at Γ in cm⁻¹: 358 (×3). Its kinetic energy is 79% O and 21% Ni. In a polar crystal these are the transverse frequencies.", "Each element's frequency in cm⁻¹, if one of its atoms moved in every primitive cell, all in step, with the other atoms held, as a root mean square over sites and directions: Ni 165 and O 317. That leaves out the forces between an atom and its own copies, the nearest 2.9 Å away, so an atom that moved alone could be far faster. The root mean square of all the frequencies at Γ, with the three acoustic ones as zero, is 253 cm⁻¹."]}, "run_times": {"this_calculation": ["VASP, optB86b-vdW forces in one displaced cell for Γ phonons, 2 runs (4 atoms, 784 k-points, spin-polarised): 2.3 to 2.6 min each on 16 vCPUs."]}}